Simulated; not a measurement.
{"formula": "Zr4Ni2N", "space_group": "Fd-3m", "property": "phonon spectrum", "method": {"name": "harmonic phonons by finite displacements in r²SCAN", "program": "The DFT code for the forces and phonopy 4.13 for the interpolation, with our own scripts for the force constants and sums", "known_error": "In our tests on crystals that r²SCAN makes metals without moments, the entropy at 298 K was typically 2% from the measured one and at worst 13% too low (13 crystals), the highest optical frequency at Γ, without any longitudinal shift, typically 4% and at worst 14% (14), and the zone's boundary wasn't tested."}, "notes": ["The force constants are from frozen waves at 3 distinct wavevectors, on a superlattice that is at least 17 Å across. The softest waves were calculated again with more k-points.", "The electrons are smeared by 0.15 eV, which weakens any anomaly that comes from the Fermi surface.", "The sums over the modes are given whether or not the crystal survives to each temperature, and leave out anharmonicity, thermal expansion and the electrons' part.", "The k-points can move a metal's low modes far: in our tests a denser mesh raised one by half in one metal, and made a large imaginary one real in another.", "An instability that the Fermi surface causes between the calculated wavevectors could be missed, as could a weak one to a uniform strain.", "The Debye temperature is that of a Debye spectrum with the same mean frequency, and can lie far from the usual one, which rests on the sound waves.", "The dispersion's lines are in the reciprocal axes of the conventional cell, and run from Γ up to the wave that doubles the primitive cell. A point with * is interpolated, which is least sure for the lowest branches, and can make a real mode imaginary."], "values": {"has_imaginary_modes": false, "highest_frequency_cm-1": 522, "optical_frequencies_at_gamma_cm-1": [43, 43, 43, 57, 90, 90, 104, 104, 104, 116, 116, 116, 116, 116, 116, 130, 135, 135, 135, 136, 136, 136, 144, 144, 146, 146, 146, 157, 157, 157, 158, 158, 162, 162, 164, 164, 164, 164, 167, 167, 167, 172, 172, 172, 173, 173, 173, 194, 194, 194, 197, 197, 197, 208, 208, 220, 220, 220, 220, 223, 223, 223, 227, 227, 227, 234, 265, 265, 265, 460, 460, 460, 478, 478, 478, 512, 512, 512, 519, 522, 522], "frequencies_at_zone_boundary_cm-1": {"X": [15, 15, 48, 48, 74, 74, 100, 100, 105, 105, 108, 108, 116, 116, 122, 122, 125, 125, 129, 129, 139, 139, 141, 141, 143, 143, 145, 145, 146, 146, 147, 147, 151, 151, 152, 152, 152, 152, 161, 161, 162, 162, 168, 168, 171, 171, 178, 178, 182, 182, 182, 182, 193, 193, 203, 203, 205, 205, 210, 210, 212, 212, 217, 217, 230, 230, 232, 232, 244, 244, 279, 279, 471, 471, 486, 486, 495, 495, 496, 496, 500, 500, 518, 518], "L": [35, 35, 51, 55, 66, 66, 79, 79, 102, 104, 114, 117, 117, 120, 120, 121, 121, 124, 128, 128, 136, 139, 139, 140, 142, 142, 142, 145, 145, 145, 147, 151, 151, 153, 153, 153, 154, 154, 162, 162, 164, 165, 170, 170, 175, 179, 182, 182, 183, 183, 185, 185, 188, 195, 195, 195, 196, 206, 206, 212, 212, 215, 223, 224, 224, 228, 228, 231, 246, 266, 270, 270, 459, 476, 476, 488, 488, 493, 496, 496, 502, 517, 519, 519]}, "dispersion_cm-1": {"(ζ, 0, 0)": {"ζ = 0": [0, 0, 0, 43, 43, 43, 57, 90, 90, 104, 104, 104, 116, 116, 116, 116, 116, 116, 130, 135, 135, 135, 136, 136, 136, 144, 144, 146, 146, 146, 157, 157, 157, 158, 158, 162, 162, 164, 164, 164, 164, 167, 167, 167, 172, 172, 172, 173, 173, 173, 194, 194, 194, 197, 197, 197, 208, 208, 220, 220, 220, 220, 223, 223, 223, 227, 227, 227, 234, 265, 265, 265, 460, 460, 460, 478, 478, 478, 512, 512, 512, 519, 522, 522], "ζ = 1/2*": [26, 26, 46, 51, 51, 54, 80, 94, 100, 100, 100, 107, 113, 113, 122, 123, 125, 125, 127, 131, 134, 134, 136, 140, 140, 141, 143, 146, 146, 147, 152, 152, 153, 154, 155, 155, 157, 160, 160, 164, 164, 164, 170, 171, 171, 171, 178, 178, 178, 181, 192, 192, 194, 196, 202, 202, 202, 206, 207, 207, 214, 218, 218, 221, 221, 230, 232, 232, 242, 256, 273, 273, 465, 465, 471, 481, 481, 485, 507, 507, 514, 514, 515, 521], "ζ = 1": [15, 15, 48, 48, 74, 74, 100, 100, 105, 105, 108, 108, 116, 116, 122, 122, 125, 125, 129, 129, 139, 139, 141, 141, 143, 143, 145, 145, 146, 146, 147, 147, 151, 151, 152, 152, 152, 152, 161, 161, 162, 162, 168, 168, 171, 171, 178, 178, 182, 182, 182, 182, 193, 193, 203, 203, 205, 205, 210, 210, 212, 212, 217, 217, 230, 230, 232, 232, 244, 244, 279, 279, 471, 471, 486, 486, 495, 495, 496, 496, 500, 500, 518, 518]}, "(ζ, ζ, 0)": {"ζ = 0": [0, 0, 0, 43, 43, 43, 57, 90, 90, 104, 104, 104, 116, 116, 116, 116, 116, 116, 130, 135, 135, 135, 136, 136, 136, 144, 144, 146, 146, 146, 157, 157, 157, 158, 158, 162, 162, 164, 164, 164, 164, 167, 167, 167, 172, 172, 172, 173, 173, 173, 194, 194, 194, 197, 197, 197, 208, 208, 220, 220, 220, 220, 223, 223, 223, 227, 227, 227, 234, 265, 265, 265, 460, 460, 460, 478, 478, 478, 512, 512, 512, 519, 522, 522], "ζ = 1/2*": [30, 33, 49, 51, 65, 67, 83, 91, 100, 104, 105, 114, 114, 118, 119, 123, 126, 128, 128, 130, 132, 136, 136, 142, 142, 144, 144, 146, 146, 146, 149, 150, 151, 152, 152, 154, 155, 156, 161, 161, 167, 168, 169, 170, 174, 175, 177, 180, 182, 186, 186, 188, 189, 192, 195, 197, 197, 202, 211, 212, 212, 215, 221, 222, 228, 228, 230, 232, 244, 258, 270, 276, 464, 471, 481, 482, 482, 493, 494, 506, 511, 512, 516, 519], "ζ = 1": [15, 15, 48, 48, 74, 74, 100, 100, 105, 105, 108, 108, 116, 116, 122, 122, 125, 125, 129, 129, 139, 139, 141, 141, 143, 143, 145, 145, 146, 146, 147, 147, 151, 151, 152, 152, 152, 152, 161, 161, 162, 162, 168, 168, 171, 171, 178, 178, 182, 182, 182, 182, 193, 193, 203, 203, 205, 205, 210, 210, 212, 212, 217, 217, 230, 230, 232, 232, 244, 244, 279, 279, 471, 471, 486, 486, 495, 495, 496, 496, 500, 500, 518, 518]}, "(ζ, ζ, ζ)": {"ζ = 0": [0, 0, 0, 43, 43, 43, 57, 90, 90, 104, 104, 104, 116, 116, 116, 116, 116, 116, 130, 135, 135, 135, 136, 136, 136, 144, 144, 146, 146, 146, 157, 157, 157, 158, 158, 162, 162, 164, 164, 164, 164, 167, 167, 167, 172, 172, 172, 173, 173, 173, 194, 194, 194, 197, 197, 197, 208, 208, 220, 220, 220, 220, 223, 223, 223, 227, 227, 227, 234, 265, 265, 265, 460, 460, 460, 478, 478, 478, 512, 512, 512, 519, 522, 522], "ζ = 1/4*": [34, 34, 45, 45, 46, 55, 68, 90, 90, 103, 105, 105, 116, 118, 118, 121, 124, 124, 130, 132, 132, 135, 138, 138, 140, 142, 142, 146, 146, 147, 153, 153, 154, 155, 155, 155, 156, 156, 164, 164, 165, 168, 170, 170, 173, 173, 173, 179, 180, 180, 191, 191, 195, 195, 201, 201, 203, 203, 205, 212, 212, 217, 222, 224, 224, 229, 230, 230, 242, 266, 268, 268, 460, 468, 468, 480, 480, 484, 508, 508, 510, 517, 520, 520], "ζ = 1/2": [35, 35, 51, 55, 66, 66, 79, 79, 102, 104, 114, 117, 117, 120, 120, 121, 121, 124, 128, 128, 136, 139, 139, 140, 142, 142, 142, 145, 145, 145, 147, 151, 151, 153, 153, 153, 154, 154, 162, 162, 164, 165, 170, 170, 175, 179, 182, 182, 183, 183, 185, 185, 188, 195, 195, 195, 196, 206, 206, 212, 212, 215, 223, 224, 224, 228, 228, 231, 246, 266, 270, 270, 459, 476, 476, 488, 488, 493, 496, 496, 502, 517, 519, 519]}}, "density_of_states": {"bin_width_cm-1": 40, "percent_of_modes": [2, 5, 10, 28, 21, 14, 5, 0, 0, 0, 0, 3, 11, 0]}, "mean_frequency_cm-1": 206, "mean_frequency_by_element_cm-1": {"Zr": 171, "Ni": 137, "N": 483}, "debye_temperature_of_the_mean_frequency_K": 395, "widest_gap_cm-1": 180, "branch_groups": [{"branches": 72, "range_cm-1": [0, 279], "kinetic_energy_percent": {"Zr": 66, "Ni": 33}}, {"branches": 12, "range_cm-1": [459, 522], "kinetic_energy_percent": {"N": 97}}], "zero_point_energy_meV_per_atom": 38.3, "vibrational_free_energy_meV_per_atom": {"50 K": 38, "100 K": 35, "200 K": 18, "298 K": -9, "600 K": -134, "1000 K": -358}, "vibrational_entropy_J_per_K_mol_atoms": {"50 K": 2.9, "100 K": 9.9, "200 K": 22.1, "298 K": 30.7, "600 K": 47.2, "1000 K": 59.7}, "isochoric_heat_capacity_J_per_K_mol_atoms": {"50 K": 6.0, "100 K": 14.2, "200 K": 20.4, "298 K": 22.5, "600 K": 24.3, "1000 K": 24.7}, "isochoric_specific_heat_at_298_K_J_per_g_K": 0.318, "mean_on_site_force_constant_N_per_m": {"Zr": 179, "Ni": 70, "N": 196}, "rms_displacement_along_one_axis_at_298_K_Å": {"Zr": 0.082, "Ni": 0.122, "N": 0.069}, "rms_displacement_along_one_axis_at_0_K_Å": {"Zr": 0.037, "Ni": 0.051, "N": 0.052}}, "structure": {"origin_choice": 2, "cell": {"a": 12.185}, "sites": [["Zr", "16c", 0, 0, 0], ["Zr", "48f", 0.4415, 0.125, 0.125], ["Ni", "32e", 0.2163, 0.2163, 0.2163], ["N", "16d", 0.5, 0.5, 0.5]], "relaxed_in": "r²SCAN", "starting_structure": "a calculated one from the Materials Project"}, "ground_state": {"method": "r²SCAN", "program": "dft", "energy_above_hull_meV_per_atom": 37, "magnetic_order": "none"}, "notes_on_the_results": {"notes": ["The zone's boundary is listed only where a wave doubles the cell. The softest mode there has 52% of its kinetic energy on Zr and 48% on Ni."]}, "run_times": {"this_property": ["r²SCAN single point, 34 runs: from 15 s (28 atoms, 6×6×6 k-mesh) to 8.6 min (56 atoms, 256 k-points) on 16 vCPUs, summing to 2.3 h.", "phonopy, phonon spectrum and thermal properties from given force constants (28 atoms): 2 s on 4 vCPUs (AMD EPYC).", "phonopy, phonon density of states from given force constants (28 atoms): 2 s on 4 vCPUs (AMD EPYC).", "phonopy, phonon dispersion from given force constants (28 atoms): 2 s on 4 vCPUs (AMD EPYC).", "Together these used 37 vCPU-hours."]}}